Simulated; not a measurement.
{"formula": "CdF2", "space_group": "Fm-3m", "property": "the elastic constants, and the bulk, shear and Young's moduli", "method": {"name": "small strains, starting from the crystal as relaxed in BEEF-vdW", "program": "VASP 6.6.1", "run_in": "BEEF-vdW", "as_run": ["VASP strained the relaxed crystal, in BEEF-vdW."], "in_general": "The cell is strained slightly along each independent direction, its atoms are relaxed, and the elastic constants are read from the stresses, in the ground state's own method and magnetic order. The moduli are Hill's means for a dense polycrystal at 0 K. They say how a perfect crystal gives at first, and nothing of when it yields or breaks. Our DFT code, VASP or ABINIT gives the forces and stresses, and our own scripts fit the constants to them. Outside our DFT code they also relax the atoms, and they correct VASP's stress for its cutoff."}, "notes": ["VASP strained the relaxed crystal, in BEEF-vdW."], "caution": "Some of these results are doubtful; see the notes after them.", "values": {"bulk_modulus_in_GPa": 85, "shear_modulus_in_GPa": 26, "Young's_modulus_in_GPa": 70}, "structure": {"cell": {"a": 5.518}, "sites": [["Cd", "4a", 0, 0, 0], ["F", "8c", 0.25, 0.25, 0.25]], "relaxed_in": "BEEF-vdW", "starting_structure": "a measured one from the Crystallography Open Database"}, "notes_on_the_results": {"notes": ["Elastic constants in GPa (atoms relaxed under strains of about 1%): C₁₁ = 155, C₁₂ = 50.5, C₄₄ = 15.2.", "A polycrystal, by Hill's mean: bulk modulus 85.3 GPa, shear modulus 25.6 GPa, Young's modulus 69.9 GPa, Poisson's ratio 0.36. The crystal is so anisotropic that the mean is only a rough guide, since Reuss's and Voigt's bounds put the shear modulus between 21.2 and 30.0 GPa."]}, "run_times": {"this_calculation": ["The learned potential PET-OMat, finite-difference Hessian to precondition DFT's relaxation, 2 runs (3 atoms): 9 to 10 s each on 4 vCPUs (AMD EPYC).", "VASP, BEEF-vdW relaxation in a fixed cell for the elastic constants, 2 runs (3 atoms, 432 k-points, 2 steps): 25 to 39 s each on 16 vCPUs (AMD EPYC).", "Together these used 18 vCPU-minutes."]}}